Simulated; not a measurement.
{"material": "Cu₃Sn", "family": "alloyed compounds of solder joints and wire bonds", "design": {"compound": "Cu3Sn", "pad_additive": "none", "pad_percent": 10, "solder_additive": "none", "solder_percent": 10}, "formula": "Cu3Sn", "started_from": "a measured structure of the plain compound (Müller and Lidin, Acta Crystallographica B, 2014; Crystallography Open Database 2310774)", "space_group_of_that_start": "Cmcm", "method": "r²SCAN, at 0 K, with the cell and atoms relaxed and without spin–orbit coupling", "check_against_measurements": {"summary": "For plain compounds the change of volume passed its check against diffraction, where differences between two missed by 1.6 percentage points (root mean square, 106 crystals), or 2.1 for those of Fe and Co (19). So did an additive's effect on it in alloys without Fe or Co, missing by 0.8 in 10 series. The heat was compared with calorimetry on 52 crystals, and on 11 additions, whose effects it missed by 3.7 kJ for each mole of atoms, against a bar of 2.5, and the energy above rivals is unchecked.", "properties": {"change of volume": {"bar": "missed, with an error in an additive's effect of 1.01 percentage points in alloys with Fe or Co, the only ones that missed, against a bar of 1 and 1.7 for predicting no change", "least_change_taken_as_resolved": "2.2 percentage points"}, "heat of reaction": {"bar": "missed, with an error in a change of 11 kJ for each mole of atoms, against a bar of 8 and 27 for predicting no change", "least_change_taken_as_resolved": "11.1 kJ/mol of atoms"}}}, "warnings": "The compound is in the lowest of the ordered structures that were tried, which isn't always the one that is known, and it may form only when hot or under pressure. Most measured compounds of Cu, Ni, Fe and Co give out more heat than is calculated, so a positive heat needn't mean that one doesn't form. The rivals are the elements and a list of binary compounds, calculated in the same way, with no solid solutions or ternary compounds. Phonons aren't tested.", "volume_change_on_forming_from_the_solid_elements_percent": -9.4, "heat_of_formation_kJ_per_mole_of_atoms": -0.19, "energy_above_its_rivals_kJ_per_mole_of_atoms": 2.31, "rivals_lowest_mixture_by_shares_of_the_atoms": {"Cu": 0.5, "CuSn": 0.5}, "largest_move_of_an_atom_on_relaxing_angstrom": 0.05, "largest_strain_of_the_cells_shape_percent": 1.1, "passes_the_test_of_stability": true, "test_of_stability": "On relaxing, no atom moves by over 0.6 Å and the cell's shape strains by at most 12%. The crystal also lies at most 5 kJ for each mole of atoms above its rivals, or, if the compound without additives already lies above its own rivals, at most 5 kJ more than that.", "volume_cubic_angstrom_per_atom": 14.017, "density_g_per_cm3": 9.162, "structure_before_relaxing": {"cell_angstrom": [[2.76, -23.895, 0.0], [2.76, 23.895, 0.0], [0.0, 0.0, 4.333]], "symbols": ["Cu", "Cu", "Cu", "Cu", "Cu", "Cu", "Cu", "Cu", "Cu", "Cu", "Cu", "Cu", "Cu", "Cu", "Cu", "Cu", "Cu", "Cu", "Cu", "Cu", "Cu", "Cu", "Cu", "Cu", "Cu", "Cu", "Cu", "Cu", "Cu", "Cu", "Sn", "Sn", "Sn", "Sn", "Sn", "Sn", "Sn", "Sn", "Sn", "Sn"], "fractional_positions": [[0.9691, 0.0309, 0.25], [0.0309, 0.9691, 0.75], [0.8696, 0.1304, 0.25], [0.1304, 0.8696, 0.75], [0.7692, 0.2308, 0.25], [0.2308, 0.7692, 0.75], [0.6692, 0.3308, 0.25], [0.3308, 0.6692, 0.75], [0.5686, 0.4314, 0.25], [0.4314, 0.5686, 0.75], [0.2545, 0.2225, 0.25], [0.7455, 0.7775, 0.75], [0.2225, 0.2545, 0.75], [0.7775, 0.7455, 0.25], [0.6625, 0.8307, 0.25], [0.3375, 0.1693, 0.75], [0.8307, 0.6625, 0.75], [0.1693, 0.3375, 0.25], [0.5631, 0.9317, 0.25], [0.4369, 0.0683, 0.75], [0.9317, 0.5631, 0.75], [0.0683, 0.4369, 0.25], [0.464, 0.032, 0.25], [0.536, 0.968, 0.75], [0.032, 0.464, 0.75], [0.968, 0.536, 0.25], [0.3651, 0.1327, 0.25], [0.6349, 0.8673, 0.75], [0.1327, 0.3651, 0.75], [0.8673, 0.6349, 0.25], [0.4662, 0.5338, 0.25], [0.5338, 0.4662, 0.75], [0.3662, 0.6338, 0.25], [0.6338, 0.3662, 0.75], [0.2661, 0.7339, 0.25], [0.7339, 0.2661, 0.75], [0.1663, 0.8337, 0.25], [0.8337, 0.1663, 0.75], [0.0668, 0.9332, 0.25], [0.9332, 0.0668, 0.75]]}, "structure_after_relaxing": {"cell_angstrom": [[2.7163, -24.0096, 0.0], [2.7163, 24.0096, 0.0], [0.0, 0.0, 4.2986]], "symbols": ["Cu", "Cu", "Cu", "Cu", "Cu", "Cu", "Cu", "Cu", "Cu", "Cu", "Cu", "Cu", "Cu", "Cu", "Cu", "Cu", "Cu", "Cu", "Cu", "Cu", "Cu", "Cu", "Cu", "Cu", "Cu", "Cu", "Cu", "Cu", "Cu", "Cu", "Sn", "Sn", "Sn", "Sn", "Sn", "Sn", "Sn", "Sn", "Sn", "Sn"], "fractional_positions": [[0.96983, 0.03017, 0.25], [0.03017, 0.96983, 0.75], [0.87051, 0.12949, 0.25], [0.12949, 0.87051, 0.75], [0.77022, 0.22978, 0.25], [0.22978, 0.77022, 0.75], [0.66996, 0.33004, 0.25], [0.33004, 0.66996, 0.75], [0.56932, 0.43068, 0.25], [0.43068, 0.56932, 0.75], [0.25351, 0.22229, 0.25], [0.74649, 0.77771, 0.75], [0.22229, 0.25351, 0.75], [0.77771, 0.74649, 0.25], [0.66063, 0.82936, 0.25], [0.33937, 0.17064, 0.75], [0.82936, 0.66063, 0.75], [0.17064, 0.33937, 0.25], [0.56229, 0.9313, 0.25], [0.43771, 0.0687, 0.75], [0.9313, 0.56229, 0.75], [0.0687, 0.43771, 0.25], [0.46279, 0.03193, 0.25], [0.53721, 0.96807, 0.75], [0.03193, 0.46279, 0.75], [0.96807, 0.53721, 0.25], [0.36452, 0.13367, 0.25], [0.63548, 0.86633, 0.75], [0.13367, 0.36452, 0.75], [0.86633, 0.63548, 0.25], [0.46593, 0.53407, 0.25], [0.53407, 0.46593, 0.75], [0.36558, 0.63442, 0.25], [0.63442, 0.36558, 0.75], [0.26561, 0.73439, 0.25], [0.73439, 0.26561, 0.75], [0.16563, 0.83437, 0.25], [0.83437, 0.16563, 0.75], [0.06628, 0.93372, 0.25], [0.93372, 0.06628, 0.75]]}, "unused_percentage": "Where the design's additive is \"none\", nothing is added, and the percentage beside it has no effect.", "run_times": ["r²SCAN relaxation of the cell, 2 runs (40 atoms): 423 to 992 s each on 16 vCPUs (AMD EPYC).", "r²SCAN bands in the DFT code (40 atoms): 187 s on 16 vCPUs (Intel Xeon)."]}